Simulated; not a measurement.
{"formula": "ZrCuIn", "space_group": "Cmcm", "property": "optical response and colour of a metal", "method": {"name": "r²SCAN", "program": "dft", "known_error": "In our tests on 21 metals, its reflectance near 633 nm missed the measured one by 4 percentage points in the median, but by 19 to 28 in copper, TiN and AuAl₂, and in an earlier test by 38 in VN."}, "notes": ["The spectrum is that of independent particles, without local fields or spin–orbit coupling. The free electrons' damping isn't calculated, but taken as 0.1 eV. The transitions between bands are smeared by 0.1 eV, and their lifetimes, which would smooth peaks and dips, are left out.", "A reflectance is a flat surface's at normal incidence, and the colour is that of its mirror reflection in daylight. They and ε are means over polarisations. The film is free-standing and has that mean ε, and the sunlight is AM1.5G. The sphere is far smaller than the wavelength, and a value for a range is a mean over photon energy.", "r²SCAN puts the filled d bands of Cu too high, so any transitions from them begin too low, in a true metal by some tenths of an eV.", "The lowest plasmon is taken as the first energy at which ε₁ rises through zero with an ε₂ under 2, or under 5 if that zero is sharp. The strongest peak of energy loss can lie far higher. Over 8 eV ε₁ often grazes zero, so the plasmon can be many eV wide, and another zero could have counted. Its energy hasn't been tested against measurement."], "structure": {"cell": {"a": 4.426, "b": 11.167, "c": 4.427}, "sites": [["Zr", "4c", 0, 0.1054, 0.25], ["Cu", "4c", 0, 0.752, 0.25], ["In", "4c", 0, 0.4008, 0.25]], "relaxed_in": "r²SCAN", "starting_structure": "a calculated one from the Alexandria database"}, "values": {"unscreened_plasma_energy_of_free_electrons_eV": 3.36, "least_unscreened_plasma_energy_over_polarisations_eV": 2.95, "polarisation_of_plasmon_and_onset": "along c", "lowest_plasmon_eV": 13.7, "interband_onset_eV": null, "reflectance_percent": {"450 nm": 47, "550 nm": 49, "633 nm": 52, "650 nm": 52}, "permittivity_at_633_nm": {"ε1": 4.1, "ε2": 21}, "interband_ε2": {"0.5 eV": 32, "0.75 eV": 25, "1 eV": 25, "1.25 eV": 24, "1.5 eV": 23, "2 eV": 20, "3 eV": 17, "5 eV": 11}, "colour_CIELAB": {"L*": 76, "a*": 1, "b*": 2, "C*": 2}, "sunlight_absorbed_by_an_opaque_piece_percent": 48, "daylight_through_a_10_nm_film_percent": 24, "width_of_hyperbolic_range_eV": 0.0, "absorption_of_a_small_sphere_in_water_um2_per_um3": {"400 to 700 nm": 13, "700 to 1350 nm": 4.8}, "mean_interband_ε2_from_800_to_2500_nm": 25}, "ground_state": {"method": "r²SCAN", "program": "dft", "energy_above_hull_meV_per_atom": 29, "magnetic_order": "none"}, "notes_on_the_results": {"notes": ["The free electrons' plasma energy is 3.36 eV (3.5 along a, 3.0 along b and 3.6 along c). The plasmon is given for light polarised along c, where the crystal conducts best. That polarisation's ε₁ first rises through zero at 0.74 eV, but with an ε₂ of 23 that is too damped to count as a plasmon. The lowest zero that is sharp, or has little loss, is the plasmon at 13.70 eV.", "For light polarised along c, the ε₂ of the transitions between bands is already over 1 at 0.3 eV, the lowest energy that is looked at, so no onset is given. A clear window, in which it stays under 1 just above the plasmon, is looked for only where the plasmon lies under 5 eV.", "At 633 nm, depending on the polarisation, it reflects 54% along a, 53% along b and 48% along c, a contrast of 6 points.", "The absorption of a small sphere of it in water has no strong, clear peak between 0.5 and 5 eV, but rises to 45 μm² per μm³ by 5 eV. The sphere's plasmon needs ε₁ near −3.5 and a small ε₂.", "From 3.48 eV to 4.14 eV, ε₁ is negative for one polarisation and positive for another, and that is the widest of several such stretches. But to count as hyperbolic it has to be larger in size than ε₂ in both, and no such range is 0.05 eV wide. Within that stretch it comes nearest at 3.64 eV, where ε is 1.6 + 15i along a, −1.2 + 14i along b and −0.36 + 15i along c.", "The remaining notes are on the crystal's structure and ground state.", "Another structure of this formula, one built by analogy with a form of ZrAuIn, in space group F-43m, lies 23 meV per atom below the crystal."]}, "run_times": {"this_property": ["r²SCAN single point with independent-particle optics (6 atoms, 560 k-points, 140-point k-mesh for the optics, 88 bands, k·p interpolation between the k-points): 45 s on 4 vCPUs (AMD EPYC)."]}}